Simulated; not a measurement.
{"formula": "LaIr3P", "space_group": "I4mm", "property": "relaxed structure and formation energy", "method": {"name": "r²SCAN", "program": "our DFT code", "known_error": "On compounds other than oxides and halides in our tests, it missed measured formation enthalpies by 0.06 eV per atom and volumes by 1.6% on average. Its competing phases and elements may have used any of our builds. Put on one zero, their energies agreed within 0.13 meV per atom in nine of ten, but about one magnetic run in fifty ended in another state."}, "notes": ["A learned potential took the relaxation's first steps, and DFT finished it. No distortion of lower symmetry was looked for, except any that an order of spins or orbitals brings, so the crystal may be unstable against one.", "The values with spin–orbit coupling rest on a further run, with no atom moved. All the others leave it out. In our tests on six compounds, our DFT code and VASP differed by 0.01 eV per atom on average in the coupling's effect on the formation energy.", "The hull is built from a list of measured and predicted phases of these elements, in the same method. Most of those were relaxed by a learned potential and then loosely by DFT, which in a few left the potential's cell as it was.", "In our tests the cohesive energies of 22 transition metals missed by 0.4 eV per atom on average, and a compound carries its elements' errors in proportion.", "The states at the Fermi level are averaged over about 0.1 eV.", "A label such as Ir1 counts that element's sites, in the structure's order.", "The formation energy is relative to double hcp La, fcc Ir and black P (measured enthalpies usually start from red P or else from white P, which lies higher).", "Our list of phases has no other structure of this formula, so none was compared."], "values": {"formation_energy_eV_per_atom": -0.843, "energy_above_hull_meV_per_atom": 33, "cohesive_energy_eV_per_atom": 6.58, "band_gap_eV": 0.0, "states_at_fermi_level_per_eV_per_atom": 0.5, "unenhanced_sommerfeld_coefficient_mJ_per_K2_per_mol_of_atoms": 1.17, "density_g_per_cm3": 14.21, "volume_Å3_per_atom": 17.45, "magnetic_order": "none", "formation_energy_with_spin_orbit_eV_per_atom": -0.824, "band_gap_with_spin_orbit_eV": 0.0, "states_at_fermi_level_with_spin_orbit_per_eV_per_atom": 0.58, "dimensions_of_bonding": 3, "is_polar": true, "nearest_neighbours_Å": {"Ir–P": 2.27, "La–Ir": 3.0}, "neighbours": {"La": "12 Ir (4 at 3.00, 4 at 3.28 and 4 at 3.41 Å) and 4 P at 3.19 Å [1 more P at 3.92 Å]", "Ir1": "1 P at 2.27 Å, 4 Ir at 2.75 Å and 4 La at 3.00 Å", "Ir2": "2 P at 2.35 Å (119° apart), 6 Ir (2 at 2.75 and 4 at 2.86 Å) and 4 La (2 at 3.28 and 2 at 3.41 Å)", "P": "5 Ir (1 at 2.27 and 4 at 2.35 Å) and 4 La at 3.19 Å"}, "lowest_mixture_of_other_formulas": [{"formula": "LaIr2P", "space_group": "P6_222", "share_of_atoms": 0.8, "formation_energy_eV_per_atom": -1.095, "structure_is_from": "our own calculations"}, {"formula": "Ir", "share_of_atoms": 0.2}], "energy_above_that_mixture_meV_per_atom": 33}, "structure": {"cell": {"a": 4.051, "c": 10.631}, "sites": [["La", "2a", 0, 0, 0], ["Ir", "2a", 0, 0, 0.4173], ["Ir", "4b", 0, 0.5, 0.2424], ["P", "2a", 0, 0, 0.6309]], "relaxed_in": "r²SCAN", "before_relaxation": {"source": "a guess, made by putting other elements into another crystal's structure, and relaxing or resizing it with learned potentials", "space_group": "I4mm", "cell": {"a": 4.047, "c": 10.595}, "sites": [["La", "2a", 0, 0, 0], ["Ir", "2a", 0, 0, 0.4222], ["Ir", "4b", 0, 0.5, 0.2472], ["P", "2a", 0, 0, 0.6349]]}}, "notes_on_the_results": {"notes": ["Through its 4 P, La shares edges with 4 La, and corners with 4 La (La–P–La 128°). That count leaves out Ir.", "The relaxed crystal is itself among the listed phases, one built by analogy with a form of LaPt₃P.", "No lower state came from starting with parallel spins."]}, "run_times": {"relaxation_and_ground_state": ["The learned potential PET-MAD, first guess at the structure, which DFT may not use (5 atoms): 9 s on 4 vCPUs (Intel Xeon).", "Our DFT code, r²SCAN single point, 5 runs (5 atoms): from 7 s (400 k-points, light settings) to 13 s (972 k-points) on 4 vCPUs (AMD EPYC), summing to 51 s.", "Our DFT code, r²SCAN relaxation (5 atoms, 512 k-points, 5 steps): 18 s on 4 vCPUs (AMD EPYC).", "Our DFT code, r²SCAN single point with band energies (5 atoms, 512 k-points, bands at 210 k-points): 20 s on 4 vCPUs (AMD EPYC).", "Our DFT code, r²SCAN single point with density of states (5 atoms, 243 k-points, 1,944-point k-mesh for the density of states): 15 s on 4 vCPUs (AMD EPYC).", "Our DFT code, r²SCAN+SOC single point with density of states (5 atoms, 243 k-points, 1,944-point k-mesh for the density of states): 12 s on 16 vCPUs (AMD EPYC).", "Together these used 11 vCPU-minutes."]}}